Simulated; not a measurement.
{"formula": "SrPt2Zn9", "space_group": "I4_1/amd", "property": "orbital make-up of the electronic states", "method": {"name": "r²SCAN, with Löwdin's projections of the states", "program": "our DFT code", "known_error": "In our tests on 61 crystals, our DFT code and VASP agreed within 0.05 eV on a centre and 1 point on a share nine times in ten, but another choice of orbitals often changes a share by 10 to 60% of itself, and typically moves a centre by 0.1 eV, or by 0.3 for an early metal's d and 0.7 for a metal's p."}, "notes": ["Our DFT code projects the states on free atoms' orbitals, made orthogonal by Löwdin's method, and our own script averages over energy, so counts and shares are approximate.", "A shell's centre is the mean energy of the middle 80% of its filled states, over all its element's atoms, and its marks are the means around their 10% and 90% points. Its count includes its share of the bonds, so a formally empty shell has one too.", "In our tests against measurement (in arXiv:1505.05245 and arXiv:2007.11150), r²SCAN put the d states of Zn and Cd 1.6 to 3.2 eV too high.", "Energies are from the Fermi level, and states are counted down to −12 eV, or −17 for Zn 3d. A shell may have gaps between its marks, so its centre is a mean and needn't be a level. Weight in a distant band can pull a mark far out, and the centre too.", "Densities of states are of both spins, and are converged to about 5%, except beside narrow peaks and in dips. Those at the Fermi level are averaged over about 0.1 eV, so beside a steep edge they take in its tail.", "The empty d shell of Sr is projected on for the shares, and not for the counts.", "The d shell of Sr is wide enough to take in part of the neighbours' states, so its weight at the Fermi level can be too high.", "These states are calculated without spin–orbit coupling, which would split Pt 5d."], "caution": "Some of these results are doubtful; see the notes after them.", "values": {"filled_shells": {"Pt 5d": {"electrons_per_atom": 9.4, "centre_eV": -3.55, "lower_mark_eV": -6.0, "upper_mark_eV": -2.1}, "Zn 3d": {"electrons_per_atom": 10.0, "centre_eV": -7.54, "lower_mark_eV": -8.1, "upper_mark_eV": -7.0}}, "states_at_the_fermi_level_per_eV_per_atom": 0.51, "mean_states_per_eV_per_atom_in_ranges_from_the_fermi_level": {"−1.5 to 0 eV": 0.32, "−0.3 to 0 eV": 0.41, "0 to 0.3 eV": 0.43, "0 to 1.5 eV": 0.25}, "shares_at_the_fermi_level_percent": {"Sr 4d": 17, "Pt 5d": 10, "Zn 3d": 2, "the rest": 72}, "states_at_the_fermi_level_per_eV_per_atom_of_its_element": {"Sr 4d": 1.02, "Pt 5d": 0.31, "Zn 3d": 0.01}}, "structure": {"origin_choice": 2, "cell": {"a": 10.603, "c": 6.94}, "sites": [["Sr", "4a", 0, 0.75, 0.125], ["Pt", "8d", 0, 0, 0.5], ["Zn", "4b", 0, 0.25, 0.375], ["Zn", "32i", 0.1231, 0.0407, 0.1834]], "relaxed_in": "r²SCAN", "starting_structure": "a calculated one from the Alexandria database"}, "ground_state": {"method": "r²SCAN", "program": "our DFT code", "energy_above_hull_meV_per_atom": 0, "magnetic_order": "none"}, "notes_on_the_results": {"notes": ["Within 1.5 eV of the Fermi level the density of states, per eV and atom and averaged over about 0.1 eV, is highest (0.51) at the Fermi level. It stays above half of that from −1.38 to +0.47 eV. Within 1.5 eV of the Fermi level it is lowest (0.16) at +1.15 eV.", "The rest of the states lies in shells that aren't named, such as most elements' outer s, or in no orbital, as between the atoms. At the Fermi level it is so large that the named shells are a poor description. Most metals' empty p shells aren't projected on, so their neighbours' counts and shares take in part of that weight."]}, "run_times": {"this_property": ["Our DFT code, r²SCAN single point with density of states, 2 runs (24 atoms, 6×6×6 k-mesh, 12×12×12 k-mesh for the density of states): 2.8 to 4.0 min each on 16 vCPUs (Intel Xeon).", "Of these, the runs added for the analysis of the shells (methods run: r²SCAN) used 45 vCPU-minutes.", "Of these, the runs added for the analysis of the Fermi level (methods run: r²SCAN) used 64 vCPU-minutes.", "A calculation may also rest on runs that weren't added for it."]}}